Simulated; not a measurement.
{"formula": "Y4N2Se2S", "space_group": "C2/m", "property": "refractive index and optical absorption", "method": {"name": "r²SCAN by independent particles, moved to HSE06's gap, without excitons, local fields, phonons or spin–orbit coupling", "program": "dft", "known_error": "In our tests on 54 crystals with direct gaps over 1.2 eV, it missed the refractive index measured below the gap by 3% on average, while Abbe numbers were about a quarter too high, and absorption near the edge was often only half the measured."}, "notes": ["The onsets share the error of HSE06's gap. In our tests on 150 semiconductors to which it gave 1 to 4 eV, HSE06 missed the measured gap by 0.3 eV on average, and was up to about 1 eV too narrow in ionic ones.", "Coordinates of k are in the reciprocal axes of the conventional cell.", "The remaining notes are on the crystal's structure and ground state.", "The gap in r²SCAN is typically 20 to 30% too narrow, by our tests."], "values": {"refractive_index_at_long_wavelengths": 2.43, "electronic_permittivity": 5.92, "refractive_index_at_589_nm": 2.58, "refractive_index_at_589_nm_by_polarisation": {"at 52° from c": 2.53, "at 12° from a": 2.61, "along b": 2.61}, "birefringence_at_long_wavelengths": 0.058, "birefringence_at_589_nm": 0.086, "abbe_number": null, "onset_of_direct_absorption_at_1_per_μm_eV": 3.06, "onset_above_band_gap_eV": 0.68, "onset_of_direct_absorption_at_10_per_μm_eV": 3.68, "direct_absorption_at_589_nm_per_μm": 0, "efficiency_of_an_ideal_solar_cell_0.5_μm_thick_by_direct_absorption_percent": 5.5}, "structure": {"cell": {"a": 13.254, "b": 3.905, "c": 10.077, "beta": 129.8}, "sites": [["Y", "4i", 0.241, 0, 0.3561], ["Y", "4i", 0.4415, 0, 0.1438], ["N", "4i", 0.3531, 0, 0.6403], ["Se", "4i", 0.165, 0, 0.7725], ["S", "2a", 0, 0, 0]], "relaxed_in": "r²SCAN", "starting_structure": "a calculated one, made by putting other elements into a structure from the Materials Project or the Crystallography Open Database and relaxing it with the learned potential PET-OMat"}, "ground_state": {"method": "r²SCAN", "program": "dft", "energy_above_hull_meV_per_atom": 0, "magnetic_order": "none"}, "notes_on_the_results": {"notes": ["Every transition is moved up by 0.59 eV, which makes the least direct gap 2.41 eV, as in HSE06. The band gap in HSE06 is 2.38 eV, and without phonons nothing is absorbed between the two.", "The transition across r²SCAN's least direct gap, at the zone-boundary point k = (1, 0, −0.5), is weak: its Kane energy 2|p|²/m is 0.11 eV, as a mean over polarisations. The first transition at that point whose mean Kane energy is 1 eV or more lies 1.37 eV higher.", "Direct absorption that is under 1 per μm, but can still matter in a thick piece, begins at the least direct gap of 2.41 eV.", "Some polarisation reaches 1 per μm at 3.04 eV, and at 3.70 eV all of them do, a spread of 0.66 eV. The first polarisation lies along b and the last at 65° from c, 90° apart.", "Up to 9 eV, the mean ε₂, smoothed, has a peak of 8.9 at 5.4 eV.", "The mean index rises by 0.1348 from 656 to 486 nm, for an Abbe number of 11.7, which doesn't count, since the crystal absorbs at or near those wavelengths.", "Sunlight (AM1.5G) offers 7.8 mA/cm² above the band gap of 2.38 eV, of which a film 500 nm thick on a mirror, with no reflection at its front, absorbs 2.9. With only the radiative loss of a perfect absorber with that gap, a film's efficiency would be 5.5%."]}, "run_times": {"this_property": ["HSE06 single point with band energies (9 atoms, 60 k-points, bands at 4 k-points): 51 s on 16 vCPUs (Intel Xeon).", "r²SCAN single point with independent-particle optics, 2 runs (9 atoms, 108 k-points): 18 s (1 k-point for the optics, 36 empty bands) and 3.2 min (58 empty bands) on 4 vCPUs (AMD EPYC).", "Together these used 28 vCPU-minutes."]}}